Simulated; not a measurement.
{"formula": "CaNiAl5", "space_group": "P4/mmm", "property": "electric field gradients and quadrupole couplings", "method": {"name": "r²SCAN", "program": "our DFT code", "known_error": "In our tests on 74 crystals, 83 quadrupole couplings of various elements lay typically 10% from the measured ones, and within 25% four times in five, though small ones can be far off."}, "notes": ["The gradients are for atoms at rest. Vzz is the tensor's principal value of largest size. A coupling is the size of eQVzz/h, for the isotope's tabulated quadrupole moment Q (Stone, IAEA, INDC(NDS)-0833, 2021). A site's number counts its element's sites in the structure's order.", "The gradient at Ni is less sure than the known error says. In our repeats of gradients over 0.3 × 10²¹ V/m² that passed our other checks, our DFT code's and VASP's sizes differed by over a quarter at 17 of 48 sites of Ni and 12 of 44 of Ir, against 4% of all others."], "caution": "Some of these results are doubtful; see the notes after them.", "structure": {"cell": {"a": 4.213, "c": 6.806}, "sites": [["Ca", "1a", 0, 0, 0], ["Ni", "1b", 0, 0, 0.5], ["Al", "1c", 0.5, 0.5, 0], ["Al", "4i", 0, 0.5, 0.307]], "relaxed_in": "r²SCAN", "starting_structure": "a calculated one from the Alexandria database"}, "values": {"sites": {"Ca": {"Vzz_1e21_V_per_m2": 0.76, "asymmetry": 0.0, "isotope": "43Ca", "quadrupole_coupling_size_MHz": 0.745, "highest_NQR_line_MHz": 0.16}, "Ni": {"Vzz_1e21_V_per_m2": -0.74, "asymmetry": 0.0, "isotope": "61Ni", "quadrupole_coupling_size_MHz": 2.9, "highest_NQR_line_MHz": 1.45}, "Al1": {"Vzz_1e21_V_per_m2": 1.18, "asymmetry": 0.0, "Vzz_axis": "along c", "isotope": "27Al", "quadrupole_coupling_size_MHz": 4.19, "highest_NQR_line_MHz": 1.26}, "Al2": {"Vzz_1e21_V_per_m2": 3.31, "asymmetry": 0.4, "Vzz_axis": "at right angles to c", "isotope": "27Al", "quadrupole_coupling_size_MHz": 11.7, "highest_NQR_line_MHz": 3.42}}}, "ground_state": {"method": "r²SCAN", "program": "our DFT code", "energy_above_hull_meV_per_atom": 77, "magnetic_order": "none"}, "notes_on_the_results": {"notes": ["By Löwdin's projections, Al1's p orbital along the axis of Vzz holds 0.70 electrons, and the two across it 0.77 each on average; Al2's p orbital along the axis of Vzz holds 0.58 electrons, and the two across it 0.79 each on average. These counts move charge from anions to cations, so they compare only between sites with like neighbours, and to about 0.03 electron. In our tests such counts followed large changes of a gradient, but not always those of about 10%.", "At Ca and Ni, a coarser mesh of k-points may change the gradient by up to a quarter, or by 0.04 × 10²¹ V/m² where it is small."]}, "run_times": {"this_property": ["Our DFT code, r²SCAN single point with electric field gradients (7 atoms, 3,136 k-points): 8 s on 16 vCPUs (AMD EPYC).", "Our DFT code, r²SCAN single point with electric field gradients (7 atoms, 1,536 k-points): 15 s on 4 vCPUs (AMD EPYC).", "Our DFT code, r²SCAN single point (7 atoms, 720 k-points): 10 s on 4 vCPUs (AMD EPYC).", "Together these used 3.8 vCPU-minutes."]}}